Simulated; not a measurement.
{"formula": "CsZnSnCl5", "space_group": "C2/c", "property": "electric field gradients and quadrupole couplings", "method": {"name": "r²SCAN+rVV10", "program": "dft", "known_error": "In our tests on 74 crystals, 83 quadrupole couplings of various elements lay typically 10% from the measured ones, and within 25% four times in five, though small ones can be far off."}, "notes": ["The gradients are for atoms at rest. Vzz is the tensor's principal value of largest size. A coupling is the size of eQVzz/h, for the isotope's tabulated quadrupole moment Q (Stone, IAEA, INDC(NDS)-0833, 2021). A site's number counts its element's sites in the structure's order.", "Spin–orbit coupling is left out, which can move the gradients at and beside Sn. In our tests it moved some heavy elements' by next to nothing, and Bi's in Bi₂Se₃ by over half.", "The remaining notes are on the crystal's structure and ground state.", "The gap of a halide in r²SCAN+rVV10 is typically 25 to 35% too narrow, by our tests."], "values": {"sites": {"Cs": {"Vzz_1e21_V_per_m2": 6.9, "asymmetry": 0.56, "isotope": "133Cs", "quadrupole_coupling_size_MHz": 0.573, "highest_NQR_line_MHz": 0.119}, "Zn": {"Vzz_1e21_V_per_m2": -1.36, "asymmetry": 0.41, "isotope": "67Zn", "quadrupole_coupling_size_MHz": 4.01, "highest_NQR_line_MHz": 1.17}, "Sn": {"Vzz_1e21_V_per_m2": -10.8, "asymmetry": 0.28}, "Cl1": {"Vzz_1e21_V_per_m2": 7.25, "asymmetry": 0.44, "Vzz_axis": "along c", "isotope": "35Cl", "quadrupole_coupling_size_MHz": 14.3, "highest_NQR_line_MHz": 7.39}, "Cl2": {"Vzz_1e21_V_per_m2": 10.9, "asymmetry": 0.46, "Vzz_axis": "at 14° to its shortest bond (to Zn)", "isotope": "35Cl", "quadrupole_coupling_size_MHz": 21.6, "highest_NQR_line_MHz": 11.2}, "Cl3": {"Vzz_1e21_V_per_m2": 11.7, "asymmetry": 0.32, "Vzz_axis": "towards a neighbouring Zn", "isotope": "35Cl", "quadrupole_coupling_size_MHz": 23.1, "highest_NQR_line_MHz": 11.7}}}, "structure": {"cell": {"a": 9.202, "b": 12.541, "c": 9.765, "beta": 114.91}, "sites": [["Cs", "4e", 0, 0.356, 0.25], ["Zn", "4e", 0, 0.6906, 0.25], ["Sn", "4a", 0, 0, 0], ["Cl", "4e", 0, 0.0917, 0.25], ["Cl", "8f", 0.109, 0.2109, 0.6226], ["Cl", "8f", 0.1825, 0.4139, 0.9356]], "relaxed_in": "r²SCAN+rVV10", "starting_structure": "a calculated one from the Alexandria database"}, "ground_state": {"method": "r²SCAN+rVV10", "program": "dft", "energy_above_hull_meV_per_atom": 61, "magnetic_order": "none"}, "notes_on_the_results": {"notes": ["By Löwdin's projections, Cl1's p orbital along the axis of Vzz holds 1.70 electrons, and the two across it 1.87 each on average; Cl2's p orbital along the axis of Vzz holds 1.76 electrons, and the two across it 1.89 each on average; Cl3's p orbital along the axis of Vzz holds 1.76 electrons, and the two across it 1.91 each on average. These counts move charge from anions to cations, so they compare only between sites with like neighbours, and to about 0.03 electron. In our tests an imbalance of under 0.2 electron followed the gradient poorly."]}, "run_times": {"this_property": ["r²SCAN+rVV10 single point with electric field gradients (16 atoms, 84 k-points): 20 s on 16 vCPUs (Intel Xeon).", "r²SCAN+rVV10 single point (16 atoms, 84 k-points): 9 s on 16 vCPUs (AMD EPYC).", "Together these used 7.7 vCPU-minutes."]}}